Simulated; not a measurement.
{"formula": "Sc6TeO12", "space_group": "R-3", "property": "Seebeck coefficient against doping and temperature", "of": {"carriers": "electrons"}, "method": {"name": "Boltzmann equation at a constant relaxation time, on HSE06's bands with spin–orbit coupling, as our own script fitted them to its levels and r²SCAN's", "program": "The DFT code and BoltzTraP2 26.3.1"}, "notes": ["BoltzTraP2 interpolated the bands from 118 k-points that symmetry leaves distinct, and misses further points near the edges by about 3 meV.", "Each mass is that of one parabolic band with as many electrons and the same conductivity or Seebeck coefficient.", "The values without an axis are for grains of all orientations side by side.", "While one sign of carrier conducts, the coefficient depends on how the relaxation time changes with energy, and not on its length. The second set of values has scattering in proportion to the density of states, which in doped crystals missed measurements by more, nearly always falling short, and sometimes had the wrong sign.", "The highest power factor is sought among the dopings of 10¹⁷ to 10²¹ per cm³ that give the coefficient the carriers' own sign, and leave the Fermi level within 0.5 eV of the gap.", "Doping only moves the Fermi level in the static crystal's bands, which is crude at 10²¹ per cm³. Phonon drag and polarons are left out, and whether the crystal can be so doped or so heated isn't calculated.", "The remaining notes are on the crystal's structure and ground state.", "The gap in r²SCAN is typically 20 to 30% too narrow, by our tests."], "caution": "Some of these results are doubtful; see the notes after them.", "values": {"net_doping_per_cm3": [1e+18, 1e+19, 1e+20, 1e+21], "seebeck_coefficient_microvolt_per_K": {"300 K": [-577, -380, -195, -65], "600 K": [-678, -480, -286, -113], "900 K": [-725, -527, -330, -138]}, "seebeck_coefficient_with_scattering_by_density_of_states_microvolt_per_K": {"300 K": [-506, -310, -131, -6], "600 K": [-606, -408, -214, -43], "900 K": [-662, -463, -266, -78]}, "seebeck_coefficient_by_axis_microvolt_per_K": {"a": {"300 K": [-575, -378, -192, -51], "600 K": [-665, -467, -272, -91], "900 K": [-708, -509, -312, -117]}, "c": {"300 K": [-586, -390, -214, -122], "600 K": [-739, -541, -349, -178], "900 K": [-781, -582, -385, -188]}}, "conductivity_over_relaxation_time_1e18_per_ohm_m_s": {"300 K": [0.015, 0.14, 1.4, 9.6], "600 K": [0.01, 0.1, 0.99, 7.4], "900 K": [0.0072, 0.072, 0.7, 5.6]}, "conductivity_over_relaxation_time_by_axis_1e18_per_ohm_m_s": {"a": {"300 K": [0.019, 0.19, 1.8, 12], "600 K": [0.013, 0.13, 1.2, 8.3], "900 K": [0.0083, 0.082, 0.8, 5.9]}, "c": {"300 K": [0.0058, 0.057, 0.54, 5.6], "600 K": [0.0055, 0.055, 0.55, 5.6], "900 K": [0.0051, 0.051, 0.51, 5.0]}}, "fermi_level_above_the_conduction_band_bottom_eV": {"300 K": [-0.11, -0.05, 0.02, 0.14], "600 K": [-0.29, -0.17, -0.04, 0.11], "900 K": [-0.5, -0.32, -0.13, 0.07]}, "conductivity_mass_in_electron_masses": {"300 K": [1.9, 1.9, 2.1, 2.9], "600 K": [2.7, 2.7, 2.8, 3.8], "900 K": [3.9, 3.9, 4.0, 5.0]}, "seebeck_mass_in_electron_masses": {"300 K": [1.9, 1.9, 2.0, 2.2], "600 K": [2.1, 2.1, 2.1, 2.1], "900 K": [2.0, 2.0, 2.0, 1.8]}, "highest_power_factor_over_relaxation_time_1e10_W_per_m_K2_s": {"300 K": 5.7, "600 K": 11, "900 K": 12}, "doping_at_that_power_factor_per_cm3": {"300 K": 2e+20, "600 K": 4e+20, "900 K": 5e+20}, "seebeck_coefficient_at_that_power_factor_microvolt_per_K": {"300 K": -140, "600 K": -172, "900 K": -188}, "gap_of_these_bands_eV": 5.41}, "structure": {"cell": {"a": 9.253, "c": 8.734}, "sites": [["Sc", "18f", 0.0342, 0.2491, 0.64], ["Te", "3a", 0, 0, 0], ["O", "18f", 0.0252, 0.2182, 0.3959], ["O", "18f", 0.0286, 0.1881, 0.8821]], "relaxed_in": "r²SCAN", "starting_structure": "a calculated one from the Materials Cloud three-dimensional crystals database, as copied in the data set Massive Atomic Diversity"}, "ground_state": {"method": "r²SCAN", "program": "dft", "energy_above_hull_meV_per_atom": 0, "magnetic_order": "none"}, "notes_on_the_results": {"notes": ["The bands are r²SCAN's, corrected by a fit to HSE06's own levels at 36 k-points. Near the edges the fit misses a point that is left out of it by about 3 meV, on average.", "The bands have a gap of 5.41 eV, against a gap of 4.31 eV in r²SCAN with spin–orbit coupling.", "Within 0.3 eV of their bottom, the conduction bands have minima at Γ (one valley) and at the zone-boundary point k = (0, 1, 0.5) (one valley, 0.21 eV higher). Here k is in the reciprocal axes of the conventional cell. Valleys with a barrier of under 15 meV between them count as one."], "on_the_method": {"known_error": "In our only tests with gaps over 1 eV in r²SCAN, on three oxides and TiCoSb, whose gaps reach 2.2 eV, it fell short of all 14 measured coefficients, typically by a third."}}, "run_times": {"this_property": ["r²SCAN+SOC single point with band energies, 6 runs (19 atoms, 54 k-points): from 9 s (bands at 3 k-points) to 33 s (bands at 62 k-points) on 16 vCPUs (AMD EPYC), summing to 2.0 min.", "Gaussian-process model of a hybrid's correction to the bands, 3 runs: 1 to 2 s each on 4 vCPUs (AMD EPYC), summing to 5 s.", "HSE06+SOC single point with band energies, 3 runs (19 atoms, 3×3×3 k-mesh, light settings): from 2.0 min (bands at 9 k-points) to 2.3 min (bands at 12 k-points) on 16 vCPUs (AMD EPYC), summing to 6.4 min.", "BoltzTraP2, band interpolation and Boltzmann transport (19 atoms, 13 bands, 118 irreducible k-points): 5 s on 4 vCPUs (AMD EPYC).", "BoltzTraP2, band interpolation and search for valleys (19 atoms, 13 bands, 118 irreducible k-points): 2 s on 4 vCPUs (AMD EPYC).", "Together these used 2.3 vCPU-hours."]}}